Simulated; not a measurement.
{"formula": "WN2", "space_group": "Fd-3m", "property": "band gap", "method": {"name": "HSE06, without phonons or spin–orbit coupling, but for the values that name the coupling", "program": "dft", "known_error": "In our tests on 150 semiconductors to which it gave 1 to 4 eV, HSE06 missed the measured gap by 0.3 eV on average, and was up to about 1 eV too narrow in ionic ones."}, "notes": ["The change that spin–orbit coupling makes to the gap is from HSE06 made self-consistent with it.", "In our tests on 16 gaps under 4 eV, HSE06 with the coupling was 0.2 eV narrower than measured on average, and it can be 1 eV narrower in an ionic crystal."], "caution": "The crystal's structure or ground state is in some doubt; see the notes after the results.", "values": {"band_gap_eV": 1.4, "gap_type": "direct", "valence_top_at": "Γ", "conduction_bottom_at": "Γ", "least_direct_gap_eV": 1.4, "band_gap_with_spin_orbit_eV": 1.34, "least_direct_gap_with_spin_orbit_eV": 1.34}, "structure": {"origin_choice": 2, "cell": {"a": 8.504}, "sites": [["W", "8a", 0.125, 0.125, 0.125], ["N", "16c", 0, 0, 0]], "relaxed_in": "r²SCAN", "starting_structure": "a calculated one from the Materials Project"}, "ground_state": {"method": "r²SCAN", "program": "dft", "energy_above_hull_meV_per_atom": 166, "band_gap_eV": 0.96, "band_gap_with_spin_orbit_eV": 0.91, "magnetic_order": "none"}, "notes_on_the_results": {"notes": ["The valence bands are as high at L, to within 0.01 eV.", "The remaining notes are on the crystal's structure and ground state.", "The crystal's relaxation moved far from the starting structure.", "The crystal's relaxation began in space group I-42d with 6 atoms in the primitive cell, and ended within 0.03 Å of the higher symmetry of space group Fd-3m.", "Another structure of this formula, one from the Materials Project in space group P6_3/mmc, lies 59 meV per atom below the crystal."]}, "run_times": {"this_property": ["HSE06 single point with band energies, 2 runs (6 atoms, bands at 1 k-point): 7 s (3×3×3 k-mesh) and 19 s (5×5×5 k-mesh) on 16 vCPUs.", "HSE06 single point (6 atoms, 5×5×5 k-mesh): 19 s on 16 vCPUs (AMD EPYC).", "HSE06+SOC single point with band energies (6 atoms, 3×3×3 k-mesh, bands at 1 k-point): 29 s on 16 vCPUs (AMD EPYC).", "Together these used 20 vCPU-minutes."]}}